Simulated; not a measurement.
{"series": "A free film of a compound in the phase monoclinic (P2₁/c) with (111) faces, 5 layers of cations thick, at its crystal's own lattice, with 1 × (NH3 taken up) on each face of the cell", "what_changes": "the compound", "about": "These values are gathered from the members' own records, and the series may have further members that aren't given here. A pair of members is compared in the methods that have both. The methods disagree on it if two put it in opposite orders, each by more than any stated margin, and it's otherwise too close to tell if one is within that margin. Signs are counted likewise. A percentage is null where the mean size is within the margin. Agreement between methods doesn't show that they're right.", "quantities": [{"quantity": "the mean surface energy of its two faces, against free NH3 at 0 K, in J/m²", "methods_and_checks": ["Single points, in VASP unless another code is named, on r²SCAN+rVV10 structures that the learned potential PET-MAD searched, at 0 K with static nuclei. One-shot HSE06 is HSE06's energy and levels on r²SCAN+rVV10's orbitals, without self-consistency. r²SCAN+rVV10's adsorption energies of water, with no vibrations, against 10 heats measured on oxides' powders: 39% off on average (our mark is 25%), and 10 are too large in size; the changes between them are 59% off (mark 50%), and 26 of 33 go the right way. This missed our marks. r²SCAN+rVV10's adsorption energies of water and ammonia, with no vibrations, against 6 from thermal desorption off single faces of TiO2 and MgO: 24% off on average (our mark is 25%), and 5 are too large in size; the changes between them are 40% off (mark 50%), and 6 of 6 go the right way. This met our marks. r²SCAN+rVV10's surface energies with water, against 7 measured on powders: 62% off on average (our mark is 25%), and 0 are too large in size; the changes between them are 92% off (mark 50%), and 13 of 17 go the right way. This missed our marks. A search with twice the effort, from another seed, found a lower form, by over 0.02 J/m², in 3 of 34 films with an ending or moved ions that keep their phase. The largest gain was 0.09 J/m², or 8% of their mean surface energy. The records give the forms so found, but a film with no such start may have missed as much."], "members": [{"member": "HfO2", "r²SCAN+rVV10": 1.173, "r²SCAN": 0.985, "PBEsol": 0.895, "LDA": 1.016, "one-shot HSE06": 0.904}, {"member": "ZrO2", "r²SCAN+rVV10": 1.065, "r²SCAN": 0.892, "PBEsol": 0.828, "LDA": 0.947, "one-shot HSE06": 0.84}, {"member": "Hf0.5Zr0.5O2", "r²SCAN+rVV10": 1.117, "r²SCAN": 0.937, "PBEsol": 0.861, "LDA": 0.98, "one-shot HSE06": 0.871}], "agreement": {"margin": 0.02, "all methods": {"on_each_member's_sign": {"agree": 3, "disagree": 0}, "on_each_pair's_order": {"agree": 3, "disagree": 0}}, "r²SCAN against r²SCAN+rVV10": {"on_each_member's_sign": {"agree": 3, "disagree": 0}, "on_each_pair's_order": {"agree": 3, "disagree": 0}, "mean_difference": -0.18, "mean_absolute_difference_as_percent_of_the_mean_size": 16.1, "mean_absolute_difference_in_changes_between_members_as_percent_of_their_mean_size": 13.9}, "PBEsol against r²SCAN+rVV10": {"on_each_member's_sign": {"agree": 3, "disagree": 0}, "on_each_pair's_order": {"agree": 3, "disagree": 0}, "mean_difference": -0.257, "mean_absolute_difference_as_percent_of_the_mean_size": 23.0, "mean_absolute_difference_in_changes_between_members_as_percent_of_their_mean_size": 38.0}, "LDA against r²SCAN+rVV10": {"on_each_member's_sign": {"agree": 3, "disagree": 0}, "on_each_pair's_order": {"agree": 3, "disagree": 0}, "mean_difference": -0.137, "mean_absolute_difference_as_percent_of_the_mean_size": 12.3, "mean_absolute_difference_in_changes_between_members_as_percent_of_their_mean_size": 36.1}, "one-shot HSE06 against r²SCAN+rVV10": {"on_each_member's_sign": {"agree": 3, "disagree": 0}, "on_each_pair's_order": {"agree": 3, "disagree": 0}, "mean_difference": -0.247, "mean_absolute_difference_as_percent_of_the_mean_size": 22.1, "mean_absolute_difference_in_changes_between_members_as_percent_of_their_mean_size": 40.7}}}, {"quantity": "the film's energy over the compound's usual crystal, against free NH3 at 0 K, in meV per cation", "methods_and_checks": ["Single points, in VASP unless another code is named, on r²SCAN+rVV10 structures that the learned potential PET-MAD searched, at 0 K with static nuclei. One-shot HSE06 is HSE06's energy and levels on r²SCAN+rVV10's orbitals, without self-consistency. r²SCAN+rVV10's adsorption energies of water, with no vibrations, against 10 heats measured on oxides' powders: 39% off on average (our mark is 25%), and 10 are too large in size; the changes between them are 59% off (mark 50%), and 26 of 33 go the right way. This missed our marks. r²SCAN+rVV10's adsorption energies of water and ammonia, with no vibrations, against 6 from thermal desorption off single faces of TiO2 and MgO: 24% off on average (our mark is 25%), and 5 are too large in size; the changes between them are 40% off (mark 50%), and 6 of 6 go the right way. This met our marks. r²SCAN+rVV10's surface energies with water, against 7 measured on powders: 62% off on average (our mark is 25%), and 0 are too large in size; the changes between them are 92% off (mark 50%), and 13 of 17 go the right way. This missed our marks. A search with twice the effort, from another seed, found a lower form, by over 0.02 J/m², in 3 of 34 films with an ending or moved ions that keep their phase. The largest gain was 0.09 J/m², or 8% of their mean surface energy. The records give the forms so found, but a film with no such start may have missed as much."], "members": [{"member": "HfO2", "r²SCAN+rVV10": 355.9, "r²SCAN": 298.7, "PBEsol": 271.6, "LDA": 308.2, "one-shot HSE06": 274.1}, {"member": "ZrO2", "r²SCAN+rVV10": 328.4, "r²SCAN": 275.2, "PBEsol": 255.2, "LDA": 292.0, "one-shot HSE06": 259.1}, {"member": "Hf0.5Zr0.5O2", "r²SCAN+rVV10": 341.6, "r²SCAN": 286.5, "PBEsol": 263.1, "LDA": 299.7, "one-shot HSE06": 266.2}], "agreement": {"margin": 3.0, "all methods": {"on_each_member's_sign": {"agree": 3, "disagree": 0}, "on_each_pair's_order": {"agree": 3, "disagree": 0}}, "r²SCAN against r²SCAN+rVV10": {"on_each_member's_sign": {"agree": 3, "disagree": 0}, "on_each_pair's_order": {"agree": 3, "disagree": 0}, "mean_difference": -55.2, "mean_absolute_difference_as_percent_of_the_mean_size": 16.1, "mean_absolute_difference_in_changes_between_members_as_percent_of_their_mean_size": 14.5}, "PBEsol against r²SCAN+rVV10": {"on_each_member's_sign": {"agree": 3, "disagree": 0}, "on_each_pair's_order": {"agree": 3, "disagree": 0}, "mean_difference": -78.7, "mean_absolute_difference_as_percent_of_the_mean_size": 23.0, "mean_absolute_difference_in_changes_between_members_as_percent_of_their_mean_size": 40.4}, "LDA against r²SCAN+rVV10": {"on_each_member's_sign": {"agree": 3, "disagree": 0}, "on_each_pair's_order": {"agree": 3, "disagree": 0}, "mean_difference": -42.0, "mean_absolute_difference_as_percent_of_the_mean_size": 12.3, "mean_absolute_difference_in_changes_between_members_as_percent_of_their_mean_size": 41.1}, "one-shot HSE06 against r²SCAN+rVV10": {"on_each_member's_sign": {"agree": 3, "disagree": 0}, "on_each_pair's_order": {"agree": 3, "disagree": 0}, "mean_difference": -75.5, "mean_absolute_difference_as_percent_of_the_mean_size": 22.1, "mean_absolute_difference_in_changes_between_members_as_percent_of_their_mean_size": 45.5}}}, {"quantity": "the film's gap, in eV", "methods_and_checks": ["Single points, in VASP unless another code is named, on r²SCAN+rVV10 structures that the learned potential PET-MAD searched, at 0 K with static nuclei. One-shot HSE06 is HSE06's energy and levels on r²SCAN+rVV10's orbitals, without self-consistency. The crystals' ionisation energies in HSE06, one-shot or self-consistent, against 9 from photoemission on oxides and GaN: 7% off on average (our mark is 10%), and 3 are too large in size; the changes between them are 71% off (mark 50%), and 24 of 27 go the right way. This missed our marks. A search with twice the effort, from another seed, found a lower form, by over 0.02 J/m², in 3 of 34 films with an ending or moved ions that keep their phase. The largest gain was 0.09 J/m², or 8% of their mean surface energy. The records give the forms so found, but a film with no such start may have missed as much. With hydrogen on the faces, the levels depend on which of several nearly tied arrangements is lowest. In 33 of our first 94 watered films with several forms, those within 0.1 eV of each other differed by over 0.5 eV in the vacuum's step, and by up to 1.9 eV, or 30% of an ionisation energy. One-shot gaps are wider than self-consistent ones by 10% in TiO2, 32% in CeO2, and within 5% of them in our other compounds that had both."], "members": [{"member": "HfO2", "r²SCAN+rVV10": 4.65, "one-shot HSE06": 5.86}, {"member": "ZrO2", "r²SCAN+rVV10": 4.29, "one-shot HSE06": 5.47}, {"member": "Hf0.5Zr0.5O2", "r²SCAN+rVV10": 4.34, "one-shot HSE06": 5.54}], "agreement": {"margin": 0.05, "one-shot HSE06 against r²SCAN+rVV10": {"on_each_member's_sign": {"agree": 3, "disagree": 0}, "on_each_pair's_order": {"agree": 2, "disagree": 0, "too_close_to_tell": 1}, "mean_difference": 1.2, "mean_absolute_difference_as_percent_of_the_mean_size": 27.0, "mean_absolute_difference_in_changes_between_members_as_percent_of_their_mean_size": 8.3}}}, {"quantity": "the crystal's ionisation energy through the film's faces, as their mean, in eV", "methods_and_checks": ["Single points, in VASP unless another code is named, on r²SCAN+rVV10 structures that the learned potential PET-MAD searched, at 0 K with static nuclei. One-shot HSE06 is HSE06's energy and levels on r²SCAN+rVV10's orbitals, without self-consistency. The crystals' ionisation energies in HSE06, one-shot or self-consistent, against 9 from photoemission on oxides and GaN: 7% off on average (our mark is 10%), and 3 are too large in size; the changes between them are 71% off (mark 50%), and 24 of 27 go the right way. This missed our marks. A search with twice the effort, from another seed, found a lower form, by over 0.02 J/m², in 3 of 34 films with an ending or moved ions that keep their phase. The largest gain was 0.09 J/m², or 8% of their mean surface energy. The records give the forms so found, but a film with no such start may have missed as much. With hydrogen on the faces, the levels depend on which of several nearly tied arrangements is lowest. In 33 of our first 94 watered films with several forms, those within 0.1 eV of each other differed by over 0.5 eV in the vacuum's step, and by up to 1.9 eV, or 30% of an ionisation energy. One-shot gaps are wider than self-consistent ones by 10% in TiO2, 32% in CeO2, and within 5% of them in our other compounds that had both."], "members": [{"member": "HfO2", "r²SCAN+rVV10": 6.14, "one-shot HSE06": 6.87}, {"member": "ZrO2", "r²SCAN+rVV10": 6.06, "one-shot HSE06": 6.79}, {"member": "Hf0.5Zr0.5O2", "r²SCAN+rVV10": 6.09, "one-shot HSE06": 6.82}], "agreement": {"margin": 0.05, "one-shot HSE06 against r²SCAN+rVV10": {"on_each_member's_sign": {"agree": 3, "disagree": 0}, "on_each_pair's_order": {"agree": 1, "disagree": 0, "too_close_to_tell": 2}, "mean_difference": 0.73, "mean_absolute_difference_as_percent_of_the_mean_size": 12.0, "mean_absolute_difference_in_changes_between_members_as_percent_of_their_mean_size": 0.0}}}, {"quantity": "the energy of the change from the bare film, against free NH3 at 0 K, in eV for each (NH3 taken up)", "methods_and_checks": ["Single points, in VASP unless another code is named, on r²SCAN+rVV10 structures that the learned potential PET-MAD searched, at 0 K with static nuclei. One-shot HSE06 is HSE06's energy and levels on r²SCAN+rVV10's orbitals, without self-consistency. r²SCAN+rVV10's adsorption energies of water, with no vibrations, against 10 heats measured on oxides' powders: 39% off on average (our mark is 25%), and 10 are too large in size; the changes between them are 59% off (mark 50%), and 26 of 33 go the right way. This missed our marks. r²SCAN+rVV10's adsorption energies of water and ammonia, with no vibrations, against 6 from thermal desorption off single faces of TiO2 and MgO: 24% off on average (our mark is 25%), and 5 are too large in size; the changes between them are 40% off (mark 50%), and 6 of 6 go the right way. This met our marks. r²SCAN+rVV10's surface energies with water, against 7 measured on powders: 62% off on average (our mark is 25%), and 0 are too large in size; the changes between them are 92% off (mark 50%), and 13 of 17 go the right way. This missed our marks. A search with twice the effort, from another seed, found a lower form, by over 0.02 J/m², in 3 of 34 films with an ending or moved ions that keep their phase. The largest gain was 0.09 J/m², or 8% of their mean surface energy. The records give the forms so found, but a film with no such start may have missed as much."], "members": [{"member": "HfO2", "r²SCAN+rVV10": -1.688, "r²SCAN": -1.523, "PBEsol": -1.534, "LDA": -1.904, "one-shot HSE06": -1.356}, {"member": "ZrO2", "r²SCAN+rVV10": -1.539, "r²SCAN": -1.382, "PBEsol": -1.404, "LDA": -1.765, "one-shot HSE06": -1.24}, {"member": "Hf0.5Zr0.5O2", "r²SCAN+rVV10": -1.609, "r²SCAN": -1.448, "PBEsol": -1.465, "LDA": -1.829, "one-shot HSE06": -1.294}], "agreement": {"margin": 0.03, "all methods": {"on_each_member's_sign": {"agree": 3, "disagree": 0}, "on_each_pair's_order": {"agree": 3, "disagree": 0}}, "r²SCAN against r²SCAN+rVV10": {"on_each_member's_sign": {"agree": 3, "disagree": 0}, "on_each_pair's_order": {"agree": 3, "disagree": 0}, "mean_difference": 0.161, "mean_absolute_difference_as_percent_of_the_mean_size": 10.0, "mean_absolute_difference_in_changes_between_members_as_percent_of_their_mean_size": 5.4}, "PBEsol against r²SCAN+rVV10": {"on_each_member's_sign": {"agree": 3, "disagree": 0}, "on_each_pair's_order": {"agree": 3, "disagree": 0}, "mean_difference": 0.144, "mean_absolute_difference_as_percent_of_the_mean_size": 9.0, "mean_absolute_difference_in_changes_between_members_as_percent_of_their_mean_size": 12.8}, "LDA against r²SCAN+rVV10": {"on_each_member's_sign": {"agree": 3, "disagree": 0}, "on_each_pair's_order": {"agree": 3, "disagree": 0}, "mean_difference": -0.221, "mean_absolute_difference_as_percent_of_the_mean_size": 13.7, "mean_absolute_difference_in_changes_between_members_as_percent_of_their_mean_size": 6.7}, "one-shot HSE06 against r²SCAN+rVV10": {"on_each_member's_sign": {"agree": 3, "disagree": 0}, "on_each_pair's_order": {"agree": 3, "disagree": 0}, "mean_difference": 0.315, "mean_absolute_difference_as_percent_of_the_mean_size": 19.6, "mean_absolute_difference_in_changes_between_members_as_percent_of_their_mean_size": 22.1}}}, {"quantity": "the mean surface stress, in N/m", "methods_and_checks": ["Single points, in VASP unless another code is named, on r²SCAN+rVV10 structures that the learned potential PET-MAD searched, at 0 K with static nuclei. One-shot HSE06 is HSE06's energy and levels on r²SCAN+rVV10's orbitals, without self-consistency. It hasn't been checked against measurements. A search with twice the effort, from another seed, found a lower form, by over 0.02 J/m², in 3 of 34 films with an ending or moved ions that keep their phase. The largest gain was 0.09 J/m², or 8% of their mean surface energy. The records give the forms so found, but a film with no such start may have missed as much."], "members": [{"member": "HfO2", "r²SCAN+rVV10": 3.18}, {"member": "ZrO2", "r²SCAN+rVV10": 2.86}, {"member": "Hf0.5Zr0.5O2", "r²SCAN+rVV10": 2.99}]}]}